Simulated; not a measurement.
{"reaction": "TiCp2Cl2 → TiCp2Cl + Cl", "what": "Loss of Cl from dichlorobis(cyclopentadienyl)titanium as a radical, in the gas", "ligands": {"Cp": "cyclopentadienyl"}, "about": "Each species is calculated as one uncharged molecule in vacuum, in its lowest form found, whatever its form in a real solid, liquid or vapour. Molecules are chosen to fill series, and some have never been made.", "series": ["Loss of Cl from MCp2Cl2 as a radical, in the gas", "Loss of X from TiCp2X2 as a radical, in the gas", "Loss of Cl from TiCl2Z2 as a radical, in the gas", "Loss of Cl from TiClₙCp₄₋ₙ as a radical, in the gas"], "method": {"program": "The DFT code, in Gaussian basis sets, with all electrons and scalar relativity (X2C).", "structures": "Shapes, conformers and spins were searched with the learned potential OrbMol-v2. The lowest few of each spin were then relaxed in PBE0-D3(BJ), which also gave the harmonic vibrations. That used x2c-TZVPPall on C and H, and the energies' basis on other atoms.", "energies": "Single points on those structures, each with a search for lower electronic states, in x2c-TZVPPall (quadruple zeta from K on) with added diffuse functions, and with no counterpoise correction. Open shells are unrestricted, and so is a singlet where that lowers it. Each species has the spin that is lowest in ωB97M-V, which is the main method. ωB97M(2) is a double hybrid. Its second-order term can fail badly for a partly filled d shell, above all in the first row.", "CCSD(T)": "On restricted Hartree–Fock orbitals, in x2c-TZVPPall, plus MP2's change on going to x2c-QZVPPall with added diffuse functions. Hf to Hg instead have cc-pwCVTZ-PP and cc-pwCVQZ-PP, with core potentials. The valence is correlated, with any shells just under it, and the rest is frozen. It isn't extrapolated to a complete basis.", "thermal_terms": "An ideal gas at 1 bar, of rigid rotors with PBE0-D3(BJ)'s unscaled harmonic vibrations. The entropy of modes under about 100 cm⁻¹ is damped by Grimme's formula. Only one conformer counts, so entropies and free energies of floppy molecules are rough. All the methods share these terms, and the spin–orbit shift.", "charges_and_bond_orders": "Intrinsic charges and spin populations come from the DFT code's own form of intrinsic atomic orbitals, and bond orders are Wiberg–Mayer indices in similar orbitals.", "spin_orbit_coupling": "Only degenerate radicals' first-order lowering is counted, from their PBE0 orbitals, or for a free atom from the DFT code's built-in PBE atom."}, "check_against_measurements": "On 30 measured transition metals' bond enthalpies (nearly all to F, Cl or methyl, and none of them to Zr or Hf), ωB97M-V is off by a mean of 18 kJ/mol (4.8%), and passes the marks that were set beforehand. Its changes between like molecules are 23% off, and 47 of the 49 clear ones have the right sign. The other methods' mean errors are PBE0-D3(BJ) 3.7%, r²SCAN-D4 6.2%, ωB97M(2) 5.3%, CCSD(T) 3.8% on 25. CCSD(T)'s leaves out 1 case with a free Cu atom or opposed spins, withheld by a rule made after this check showed that such values can be far off.", "check_of_the_search": "Of 139 random reactions that were searched again, with 2.5 times the effort and other random starts, 0 of 263 species and 2 of 32 saddles came out over 4 kJ/mol lower. The largest fall in a barrier was 41 kJ/mol (13%). The reaction enthalpies moved by a mean of 0.1 kJ/mol (0.04%). That leaves out 1 whose repeat hadn't ended.", "doubts": ["Some of these results are doubtful; see the notes after them."], "products_less_reactants": {"enthalpy_at_298_K_kJ_per_mol": {"ωB97M-V": 287.8, "PBE0-D3(BJ)": 299.4, "r²SCAN-D4": 324.6, "ωB97M(2)": 324.0, "CCSD(T)": 318.1}, "agreement": "The 5 values agree on its sign. They span 37 kJ/mol, or 13% of ωB97M-V's.", "its_parts_kJ_per_mol": {"ωB97M-V electronic energy": 296.3, "spin–orbit shift": -3.7, "PBE0-D3(BJ) zero-point energy": -7.6, "heating to 298 K": 2.7}, "PBE0-D3(BJ)_entropy_at_298_K_J_per_mol_K": 149, "ωB97M-V_Gibbs_energy_at_1_bar_kJ_per_mol": {"298 K": 243, "500 K": 213, "700 K": 183}, "D3(BJ)_dispersion's_part_of_PBE0's_value_kJ_per_mol": 16.0}, "the_broken_bond_in_PBE0-D3(BJ)": {"ligand": "Cl", "distances_Å": {"Ti–Cl": 2.319}, "bond_order": 0.79, "relaxed_force_constant_N_per_m": 143, "ligand's_intrinsic_charge_e": -0.45, "ligand's_Bader_charge_e": -0.64, "electronic_energy_to_part_the_unrelaxed_fragments_kJ_per_mol": 359, "their_relaxation_afterwards_kJ_per_mol": {"the rest": -50, "the ligand": 0}}, "ceilings_on_the_rate": {"method": "A rough ceiling, as no path was searched: the equilibrium constant, times the rate at which the two products would rejoin if every collision of hard spheres 5 Å across did so, and at most kT/h. A barrier to rejoining, a change of spin or the need to line up makes the real rate lower, perhaps by powers of ten. It's the forward rate alone, in the high-pressure limit, so a small molecule at a reactor's pressure can be far slower, and a surface far faster. The rates aren't checked against measurements, and an error of 10 kJ/mol changes one 8-fold at 300 °C. The methods share their entropies, whose error can be tenfold too, and isn't in the spread.", "200 °C": {"log10_of_the_rate_per_s": {"ωB97M-V": -14.1, "PBE0-D3(BJ)": -15.4, "r²SCAN-D4": -18.2, "ωB97M(2)": -18.1, "CCSD(T)": -17.5}, "spread_across_methods_in_powers_of_ten": 4.1, "in_ωB97M-V": {"set_by": "the products' parting", "ΔH_kJ_per_mol": 288, "log10_of_the_prefactor_of_exp(−ΔH/RT)_per_s": 17.6}}, "300 °C": {"log10_of_the_rate_per_s": {"ωB97M-V": -8.6, "PBE0-D3(BJ)": -9.7, "r²SCAN-D4": -12.0, "ωB97M(2)": -11.9, "CCSD(T)": -11.4}, "spread_across_methods_in_powers_of_ten": 3.4, "in_ωB97M-V": {"set_by": "the products' parting", "ΔH_kJ_per_mol": 288, "log10_of_the_prefactor_of_exp(−ΔH/RT)_per_s": 17.6}}, "400 °C": {"log10_of_the_rate_per_s": {"ωB97M-V": -4.8, "PBE0-D3(BJ)": -5.7, "r²SCAN-D4": -7.6, "ωB97M(2)": -7.6, "CCSD(T)": -7.1}, "spread_across_methods_in_powers_of_ten": 2.9, "in_ωB97M-V": {"set_by": "the products' parting", "ΔH_kJ_per_mol": 288, "log10_of_the_prefactor_of_exp(−ΔH/RT)_per_s": 17.6}}}, "species": [{"species": "TiCp2Cl2", "name": "dichlorobis(cyclopentadienyl)titanium", "formula": "C10H10Cl2Ti", "spin": "singlet", "starts_relaxed": {"by the learned potential": 32, "by DFT, until clearly higher": 1}, "in_PBE0-D3(BJ)": {"bonds_to_the_centre": [{"ligand": "Cp", "count": 2, "binds": "by 5 of its 5 possible donor atoms", "distances_Å": {"Ti–C": [2.354, 2.368, 2.379, 2.396, 2.403]}, "sum_of_those_bonds'_orders": 1.38, "ligand's_intrinsic_charge_e": -0.15}, {"ligand": "Cl", "count": 2, "distances_Å": {"Ti–Cl": 2.319}, "bond_order": 0.79, "relaxed_force_constant_N_per_m": 143, "ligand's_intrinsic_charge_e": -0.45}], "angles_degrees": {"Cl–Ti–Cl": [97], "Cl–Ti–Cp": [105, 107], "Cp–Ti–Cp": [131]}, "centre's_charge_e": {"intrinsic": 1.2, "Bader": 1.88}, "dipole_moment_D": 4.92, "highest_filled_level_eV": -6.71, "orbital_gap_eV": 4.3, "zero_point_energy_kJ_per_mol": 457.0, "entropy_at_298_K_J_per_mol_K": 453, "strongest_harmonic_infrared_bands_[cm⁻¹,km/mol]": [[248, 27], [384, 36], [408, 32], [422, 32], [844, 282]], "atoms_Å": "Ti 0.000 0.000 0.000; C -0.469 -0.637 -2.269; C -1.207 0.523 -2.002; C -2.151 0.219 -0.993; C -1.984 -1.125 -0.635; C -0.917 -1.653 -1.403; H 0.352 -0.717 -2.960; H -1.046 1.493 -2.441; H -2.842 0.915 -0.547; H -2.556 -1.659 0.106; H -0.532 -2.659 -1.358; C 1.423 -0.187 1.918; C 0.164 0.208 2.388; C -0.761 -0.807 2.076; C -0.048 -1.864 1.458; C 1.293 -1.474 1.348; H 2.321 0.408 1.931; H -0.072 1.157 2.837; H -1.816 -0.789 2.298; H -0.467 -2.797 1.118; H 2.081 -2.033 0.870; Cl 2.060 0.220 -1.041; Cl -0.360 2.263 0.356"}}, {"species": "TiCp2Cl", "name": "chlorobis(cyclopentadienyl)titanium", "formula": "C10H10ClTi", "spin": "doublet", "⟨S²⟩_in_ωB97M-V": 0.754, "starts_relaxed": {"by the learned potential": 32, "by DFT, until clearly higher": 1}, "in_PBE0-D3(BJ)": {"bonds_to_the_centre": [{"ligand": "Cp", "count": 2, "binds": "by 5 of its 5 possible donor atoms", "distances_Å": {"Ti–C": [2.344, 2.352, 2.362, 2.364, 2.374]}, "sum_of_those_bonds'_orders": 1.25, "ligand's_intrinsic_charge_e": -0.32}, {"ligand": "Cl", "count": 1, "distances_Å": {"Ti–Cl": 2.313}, "bond_order": 0.75, "relaxed_force_constant_N_per_m": 157, "ligand's_intrinsic_charge_e": -0.51}], "angles_degrees": {"Cl–Ti–Cp": [111, 112], "Cp–Ti–Cp": [137]}, "centre's_charge_e": {"intrinsic": 1.15, "Bader": 1.66}, "centre's_intrinsic_spin_population": 1.04, "dipole_moment_D": 3.45, "highest_filled_level_eV": -5.75, "orbital_gap_eV": 4.07, "zero_point_energy_kJ_per_mol": 449.4, "entropy_at_298_K_J_per_mol_K": 438, "strongest_harmonic_infrared_bands_[cm⁻¹,km/mol]": [[414, 36], [432, 25], [822, 212], [828, 65], [1044, 46]], "atoms_Å": "Ti 0.000 0.000 0.000; C 1.560 1.221 1.268; C 0.340 1.932 1.283; C 0.083 2.362 -0.036; C 1.126 1.904 -0.862; C 2.039 1.192 -0.060; H 2.034 0.768 2.124; H -0.273 2.128 2.149; H -0.794 2.893 -0.369; H 1.184 2.033 -1.931; H 2.942 0.709 -0.400; C -1.090 -1.882 0.947; C -0.015 -1.545 1.791; C 1.181 -1.737 1.065; C 0.845 -2.173 -0.234; C -0.562 -2.272 -0.299; H -2.138 -1.808 1.191; H -0.091 -1.196 2.810; H 2.180 -1.567 1.433; H 1.538 -2.406 -1.027; H -1.138 -2.538 -1.169; Cl -1.721 0.319 -1.512"}}, {"species": "Cl", "name": "chlorine atom", "formula": "Cl", "smiles": "[Cl]", "spin": "doublet", "⟨S²⟩_in_ωB97M-V": 0.752}], "notes_on_the_results": {"doubts": ["ωB97M-V's reaction energy is 30 kJ/mol below CCSD(T)'s 327 (both electronic), so the main value is unsure."]}, "run_times": ["search over shapes, conformers and spins, with the learned potential OrbMol-v2, 2 runs (22 to 23 atoms): 117 to 149 s each on 4 vCPUs (AMD EPYC).", "PBE0-D3(BJ) relaxations and vibrations, in the DFT code (23 atoms): 226 s on 16 vCPUs (AMD EPYC).", "single points in four functionals, with PBE0's charges and bond orders, in the DFT code (23 atoms): 112 s on 16 vCPUs (AMD EPYC).", "PBE0-D3(BJ) relaxations and vibrations, in the DFT code (22 atoms): 646 s on 8 vCPUs (AMD EPYC).", "single points in four functionals, with PBE0's charges and bond orders, in the DFT code (22 atoms): 512 s on 8 vCPUs (AMD EPYC).", "PBE0-D3(BJ) relaxations and vibrations, in the DFT code (1 atoms): 5 s on 4 vCPUs (Intel Xeon).", "single points in four functionals, with PBE0's charges and bond orders, in the DFT code (1 atoms): 7 s on 4 vCPUs (Intel Xeon).", "CCSD(T) in a triple-zeta basis, and MP2 in a quadruple-zeta one, in the DFT code, 2 runs (22 to 23 atoms): 41 to 137 s each on one H200.", "CCSD(T) in a triple-zeta basis, and MP2 in a quadruple-zeta one, in the DFT code (1 atoms): 4 s on 4 vCPUs (AMD EPYC).", "PBE0-D3(BJ) single points of the two unrelaxed fragments, in the DFT code (22 atoms): 27 s on 8 vCPUs (AMD EPYC)."]}